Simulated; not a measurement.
{"formula": "FeSb2O4", "space_group": "P4_2/mbc", "property": "a calculation that gave no result", "of": "the optical frequencies, with the atoms that move in each", "method": {"name": "lattice dynamics at Γ, starting from the crystal as relaxed in vdW-DF-cx", "program": "VASP 6.6.1", "in_general": "The harmonic frequencies at the zone centre of the primitive cell are calculated in the ground state's own method and magnetic order, for a metal or an insulator. They leave out the longitudinal shift, anharmonicity and the rest of the zone, so they can't show that a crystal is stable. Against 15 or more crystals' measurements, r²SCAN's and HSE06's highest frequency was typically 2 or 3% off, more if soft. Our DFT code gives the force constants, or VASP the forces on displaced atoms, from which our own scripts take them. The scripts impose the crystal's symmetry and the acoustic sum rule, and find the modes."}, "notes": ["Its times may leave out other runs that it had begun."], "structure": {"cell": {"a": 8.47, "c": 5.795}, "sites": [["Fe", "4d", 0, 0.5, 0.25], ["Sb", "8h", 0.1602, 0.1661, 0], ["O", "8g", 0.1717, 0.6717, 0.25], ["O", "8h", 0.1468, 0.4002, 0]], "relaxed_in": "vdW-DF-cx", "starting_structure": "a measured one from the Crystallography Open Database"}, "notes_on_the_results": {"notes": ["It was stopped before it finished."]}, "run_times": {"this_calculation": ["VASP, vdW-DF-cx forces in one displaced cell for Γ phonons, 3 runs (28 atoms, 250 k-points, spin-polarised): 1.7 to 3.4 h each on 16 vCPUs, summing to 7.2 h.", "VASP, vdW-DF-cx forces in one displaced cell for Γ phonons, unfinished (28 atoms, 250 k-points, spin-polarised): 4.0 h on 16 vCPUs (AMD EPYC).", "Together these used 180 vCPU-hours."]}}